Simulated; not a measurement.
{"formula": "TmRh3B", "space_group": "Pm-3m", "property": "surface energy and work function", "of": {"face": "(1 1 1)", "terminations": ["TmRh3, with B at 1.20 Å beneath it as cut", "B, with TmRh3 at 1.20 Å beneath it as cut"]}, "method": {"name": "r²SCAN on a slab", "program": "our DFT code", "known_error": "In our r²SCAN tests on four faces of Fe and Ni, work functions were 0.25 to 1.0 eV too low, and Fe's mean surface energy matched measurement; other magnets' are untested."}, "notes": ["The slab was started in the crystal's magnetic order, and no other was tried at the face.", "The surface stress is rough: in our test on one face of a metal, it went from 0.8 to 1.9 N/m with the mesh and the thickness.", "The cut breaks 20.2 Rh–Rh (2.93 Å), 20.2 Tm–Rh (2.93 Å) and 10.1 Rh–B (2.07 Å) bonds per nm², for the two new faces together.", "The slab's two sides differ, so its energy and stress are their means, and any pair of numbers is in the order of the terminations.", "The slab is bare and stoichiometric. A learned potential (PET-OMat) chose its cut and starting positions, from which r²SCAN relaxed it, with its middle held. A reconstruction may have been missed, and no other thickness was tried.", "The remaining notes are on the crystal's structure and ground state.", "Tm is calculated as trivalent, with its 4f electrons held in the core, so their moment and levels are left out. Its PAW file is pslibrary's, regenerated with an added f projector that was set by agreement with VASP."], "caution": "The crystal's structure or ground state is in some doubt; see the notes after the results.", "values": {"mean_surface_energy_J_per_m2": 2.29, "work_function_eV": [4.46, 4.81], "mean_tensile_surface_stress_averaged_over_directions_N_per_m": 1.7, "outer_atoms_move_out_from_slab_middle_A": [{"Rh": -0.11, "Tm": -0.09}, {"B": -0.12}]}, "structure": {"cell": {"a": 4.145}, "sites": [["Tm", "1a", 0, 0, 0], ["Rh", "3c", 0, 0.5, 0.5], ["B", "1b", 0.5, 0.5, 0.5]], "relaxed_in": "r²SCAN", "starting_structure": "a measured one from the Crystallography Open Database", "slab": {"atoms": 25, "thickness_A": 12.0, "surface_cell": {"a": 5.86, "b": 5.86, "gamma": 60.0}}}, "ground_state": {"method": "r²SCAN", "program": "our DFT code", "energy_above_hull_meV_per_atom": 0, "magnetic_order_without_4f_moments": "ferromagnetic", "kind_of_order_is_decided_in_this_method": false}, "notes_on_the_results": {"notes": ["Another cut of this face gives 2.3 J/m².", "The remaining notes are on the crystal's structure and ground state.", "The magnetic order is undecided, since the lowest states are too close to rank with confidence. DFT often gives a metal weak moments, outside its 4f shells, that the real one lacks, so this one's may not be real. In the real crystal, ordered 4f spins can induce such weak moments, and set their order."]}, "run_times": {"this_property": ["The learned potential PET-OMat, first guess at the structure, which DFT may not use (5 atoms): 9 s on 4 vCPUs (AMD EPYC).", "The learned potential PET-OMat, screening and relaxations of candidate slabs, 3 runs (at most 96 atoms): from 24 s (1 face) to 1.9 min (7 faces) on 16 vCPUs (AMD EPYC), summing to 2.8 min.", "Our DFT code, r²SCAN relaxation in a fixed cell, 6 runs (spin-polarised, cell with vacuum, 5 steps): from 27 s (15 atoms, 81 k-points) to 2.6 min (50 atoms, 28 k-points) on 16 vCPUs, summing to 7.8 min.", "Our DFT code, r²SCAN single point, 10 runs: from 14 s (10 atoms, 1,610 k-points) to 6.0 min (50 atoms, 60 k-points, spin-polarised, cell with vacuum) on 16 vCPUs, summing to 22 min.", "Our DFT code, r²SCAN single point, 6 runs (5 atoms, spin-polarised): from 73 s (3,136 k-points) to 5.8 min (3,220 k-points) on 4 vCPUs (Intel Xeon), summing to 22 min.", "Together these used 10 vCPU-hours.", "These runs were for 5 cuts of its faces together."]}}